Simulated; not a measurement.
{"formula": "PaOI3", "space_group": "C2/m", "property": "electric field gradients and quadrupole couplings", "method": {"name": "r²SCAN+rVV10", "program": "dft", "known_error": "In our tests on 74 crystals, 83 quadrupole couplings of various elements lay typically 10% from the measured ones, and within 25% four times in five, though small ones can be far off."}, "notes": ["The gradients are for atoms at rest. Vzz is the tensor's principal value of largest size. A coupling is the size of eQVzz/h, for the isotope's tabulated quadrupole moment Q (Stone, IAEA, INDC(NDS)-0833, 2021). A site's number counts its element's sites in the structure's order. The gradients are calculated with harder PAW data than usual, which can change the gradients at elements other than Pa by about a tenth.", "Spin–orbit coupling is left out, which can move the gradients at and beside Pa and I. In our tests it moved some heavy elements' by next to nothing, and Bi's in Bi₂Se₃ by over half.", "The remaining notes are on the crystal's structure and ground state.", "Few compounds of Pa have been made, so a missing competing phase is likelier than usual.", "Where empty 5f levels set the gap, that in r²SCAN+rVV10 can be far narrower than a hybrid functional's, and we haven't tested it against measurement.", "With spin–orbit coupling a gap in r²SCAN+rVV10 is usually too narrow, so it needn't be nearer the real one than the gap without."], "caution": "Some of these results are doubtful; see the notes after them.", "structure": {"cell": {"a": 18.827, "b": 4.088, "c": 10.312, "beta": 118.77}, "sites": [["Pa", "4i", 0.1966, 0, 0.3277], ["O", "4i", 0.2764, 0, 0.5793], ["I", "4i", 0.0421, 0, 0.3266], ["I", "4i", 0.3358, 0, 0.279], ["I", "4i", 0.3819, 0, 0.9374]], "relaxed_in": "r²SCAN+rVV10", "starting_structure": "a guess, made by putting other elements into another crystal's structure, and relaxing or resizing it with learned potentials"}, "values": {"sites": {"Pa": {"Vzz_1e21_V_per_m2": -28.1, "asymmetry": 0.26, "Vzz_axis": "along b"}, "O": {"Vzz_1e21_V_per_m2": 0.32, "asymmetry": 0.99, "isotope": "17O", "quadrupole_coupling_size_MHz": 0.199, "highest_NQR_line_MHz": 0.053}, "I1": {"Vzz_1e21_V_per_m2": 13.9, "asymmetry": 0.44, "isotope": "127I", "quadrupole_coupling_size_MHz": 232, "highest_NQR_line_MHz": 67.2}, "I2": {"Vzz_1e21_V_per_m2": 14.2, "asymmetry": 0.34, "isotope": "127I", "quadrupole_coupling_size_MHz": 236, "highest_NQR_line_MHz": 69.2}, "I3": {"Vzz_1e21_V_per_m2": -18.9, "asymmetry": 0.12, "isotope": "127I", "quadrupole_coupling_size_MHz": 315, "highest_NQR_line_MHz": 94.2}}}, "ground_state": {"method": "r²SCAN+rVV10", "program": "dft", "energy_above_hull_meV_per_atom": 0, "magnetic_order": "none"}, "notes_on_the_results": {"notes": ["Where the asymmetry is near 1, Vzz's sign and axis say little."]}, "run_times": {"this_property": ["r²SCAN+rVV10 single point with electric field gradients (10 atoms, 120 k-points, 800 eV cutoff): 82 s on 16 vCPUs (Intel Xeon)."]}}